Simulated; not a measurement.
{"formula": "C", "space_group": "Fd-3m", "property": "the elastic constants, and the bulk, shear and Young's moduli", "method": {"name": "small strains, starting from the crystal as relaxed in PBE+D3", "program": "our DFT code", "run_in": "PBE+D3", "as_run": ["Our DFT code strained the relaxed crystal, in PBE+D3."], "in_general": "The cell is strained slightly along each independent direction, its atoms are relaxed, and the elastic constants are read from the stresses, in the ground state's own method and magnetic order. The moduli are Hill's means for a dense polycrystal at 0 K. They say how a perfect crystal gives at first, and nothing of when it yields or breaks. Our DFT code, VASP or ABINIT gives the forces and stresses, and our own scripts fit the constants to them. Outside our DFT code they also relax the atoms, and they correct VASP's stress for its cutoff."}, "notes": ["Our DFT code strained the relaxed crystal, in PBE+D3."], "structure": {"origin_choice": 2, "cell": {"a": 3.557}, "sites": [["C", "8a", 0.125, 0.125, 0.125]], "relaxed_in": "PBE+D3", "starting_structure": "a measured one from the Crystallography Open Database"}, "values": {"bulk_modulus_in_GPa": 442, "shear_modulus_in_GPa": 529, "Young's_modulus_in_GPa": 1135}, "notes_on_the_results": {"notes": ["Elastic constants in GPa (atoms relaxed under strains of about 1%): C₁₁ = 1068, C₁₂ = 129, C₄₄ = 574.", "A polycrystal, by Hill's mean: bulk modulus 442 GPa, shear modulus 529 GPa, Young's modulus 1135 GPa, Poisson's ratio 0.07."]}, "run_times": {"this_calculation": ["Our DFT code, PBE+D3 relaxation in a fixed cell for the elastic constants, 2 runs (2 atoms, 12×12×12 k-mesh, 3 steps): 2 to 8 s each on 4 vCPUs (Intel Xeon)."]}}